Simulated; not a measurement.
{"formula": "Mn2TeO6", "space_group": "Pbcm", "property": "orbital make-up of the electronic states", "method": {"name": "r²SCAN+U (U = 1.7 eV on Mn), with Löwdin's projections of the states", "program": "our DFT code", "known_error": "In our tests on eleven compounds of Cr to Ni, VASP's U, which acts on other orbitals than our DFT code's, gave the d states 1 to 9 points more of the valence edge, in one made the lowest empty state another band's, and moved the d states' centre up by up to 0.4 eV and the anion's p down by up to 0.6 in the five where those were compared, while another choice of orbitals often changes a share by 10 to 60% of itself."}, "notes": ["Our DFT code projects the states on free atoms' orbitals, made orthogonal by Löwdin's method, and our own script averages over energy, so counts and shares are approximate.", "A shell's centre is the mean energy of the middle 80% of its filled states, over all its element's atoms, and its marks are the means around their 10% and 90% points. Its count includes its share of the bonds, so a formally empty shell has one too.", "What a shell has below the lowest energy that is counted, as in the 2s bands of N, O and F, is left out, so its count can be short.", "Energies are from the valence-band top, and states are counted down to −12 eV, or −17 for Te 5s. A shell may have gaps between its marks, so its centre is a mean and needn't be a level. Weight in a distant band can pull a mark far out, and the centre too.", "The U lowers the filled states of the shell that it acts on and raises the empty ones, so these figures depend on its size.", "The shares of the highest filled and the lowest empty state are means over any states that are degenerate with them. Those within 0.3 eV can differ, since a flatter band nearby can outweigh that state.", "The rest of the states lies in shells that aren't named, such as most elements' outer s, or in no orbital, as between the atoms. Most metals' empty p shells aren't projected on, so their neighbours' counts and shares take in part of that weight.", "These states are calculated without spin–orbit coupling, which would split Te 5p.", "The remaining notes are on the crystal's structure and ground state.", "In our tests on oxides, the gap in r²SCAN with a U missed measured ones by 0.5 eV on average, and was about as often too wide as too narrow.", "r²SCAN+U can choose the wrong magnetic order, or give one to a crystal that really has none."], "caution": "The crystal's structure or ground state is in some doubt; see the notes after the results.", "structure": {"cell": {"a": 9.174, "b": 13.084, "c": 6.486}, "sites": [["Mn", "4d", 0.1509, 0.126, 0.25], ["Mn", "4d", 0.1793, 0.6237, 0.25], ["Mn", "4d", 0.3316, 0.3679, 0.25], ["Mn", "4d", 0.3365, 0.8829, 0.25], ["Te", "4d", 0.0086, 0.8748, 0.25], ["Te", "4d", 0.491, 0.1263, 0.25], ["O", "4d", 0.1419, 0.2709, 0.25], ["O", "4d", 0.1618, 0.4598, 0.25], ["O", "4d", 0.1597, 0.9796, 0.25], ["O", "4d", 0.1783, 0.7878, 0.25], ["O", "4d", 0.4915, 0.9783, 0.25], ["O", "4d", 0.496, 0.2749, 0.25], ["O", "8e", 0.0181, 0.6239, 0.0491], ["O", "8e", 0.3344, 0.1289, 0.0529], ["O", "8e", 0.3437, 0.6232, 0.0617]], "relaxed_in": "r²SCAN+U (U = 1.7 eV on Mn)", "starting_structure": "a calculated one from the Open Quantum Materials Database"}, "values": {"filled_shells": {"Mn 3d": {"electrons_per_atom": 4.9, "centre_eV": -4.13, "lower_mark_eV": -6.4, "upper_mark_eV": -1.3}, "Te 5s": {"electrons_per_atom": 0.7, "centre_eV": -11.08, "lower_mark_eV": -11.3, "upper_mark_eV": -8.3}, "Te 5p": {"electrons_per_atom": 1.2, "centre_eV": -6.96, "lower_mark_eV": -7.9, "upper_mark_eV": -4.1}, "O 2p": {"electrons_per_atom": 5.0, "centre_eV": -4.08, "lower_mark_eV": -7.3, "upper_mark_eV": -1.8}}, "shares_within_0.3_eV_of_the_valence_band_top_percent": {"O 2p": 51, "Mn 3d": 43, "Te 5p": 1, "the rest": 5}, "shares_within_0.3_eV_of_the_conduction_band_bottom_percent": {"Mn 3d": 54, "O 2p": 34, "Te 5p": 2, "Te 5s": 2, "the rest": 8}, "shares_of_the_highest_filled_state_percent": {"O 2p": 54, "Mn 3d": 42, "Te 5p": 1, "the rest": 4}, "shares_of_the_lowest_empty_state_percent": {"Mn 3d": 54, "O 2p": 33, "Te 5s": 3, "Te 5p": 1, "the rest": 8}, "other_spins_edge_below_the_valence_band_top_eV": 1.12, "other_spins_edge_above_the_conduction_band_bottom_eV": 1.24, "top_and_bottom_have_opposite_spins": false}, "ground_state": {"method": "r²SCAN+U", "program": "our DFT code", "energy_above_hull_meV_per_atom": 0, "magnetic_order": "ferromagnetic"}, "notes_on_the_results": {"notes": ["The remaining notes are on the crystal's structure and ground state.", "The gap depends on the magnetic order: on the k-points of the final runs in r²SCAN+U, an order with opposed spins at +13.3 meV per Mn has a gap about 0.3 eV wider than the given order's.", "The electrons with a U may settle in several states, and this is the lowest that a search found in this cell."]}, "run_times": {"this_property": ["Our DFT code, r²SCAN+U single point with density of states (72 atoms, 60 k-points, 270-point k-mesh for the density of states, spin-polarised): 19 min on 16 vCPUs (Intel Xeon)."]}}